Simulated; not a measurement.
{"material": "amorphous Al₀.₈Ca₀.₂O₁.₄ on GaN", "family": "amorphous insulators on GaN and silicon carbide", "design": {"channel": "GaN", "host": "Al", "guest": "Ca", "share": 0.2, "nitrogen": 0}, "what": "one cell of amorphous Al₀.₈Ca₀.₂O₁.₄", "formula": "Al40Ca10O70", "method": "Quenched from the melt with the learned potential PET-MAD, which also gave the vibrations, and relaxed with its cell in r²SCAN (our DFT code). The gap with vibrations is from one snapshot, so its difference from the gap at rest is noisy. A gap is at Γ. It passes over one filled level for every 20 anions, and up to as many empty ones that are spread over fewer than ten atoms. Our DFT code is version 0.2.0, and VASP is version 6.6.1, in our patched build r10. PET-MAD gives forces in two ways, as the gradient of its energy and by a quicker direct prediction, which needn't agree with it. This cell was quenched with the gradient, and the glasses in the method's own check against measurements with the direct forces. The optical permittivity is from r²SCAN in VASP.", "check_against_measurements": {"summary": "Barriers for holes were compared with 18 photoemission values from three groups, mostly of simple oxides on GaN. A change of insulator within one group's values was 0.63 eV off, against 1.03 eV for predicting no change, but among the metal oxides alone it was hardly better than predicting no change. Barriers for electrons failed the same check (1.6 eV off, no better than no change), and oxynitrides, the interface's own dipole and the other properties are unchecked.", "properties": {"barrier for holes": {"bar": "missed, with an error in a change of 0.63 eV, where 0.5 was allowed and predicting no change gives 1.03", "least_change_taken_as_resolved": "0.65 eV"}}, "failed": {"barrier for electrons": "an error in a change of 1.63 eV, against a bar of 0.50 and 1.60 for predicting no change"}}, "known_limit": "Against 12 measured cases on GaN and SiC, ten of this method's conduction edges were within about 0.8 eV, as often high as low. MgO's was about 3 eV too low, and that of an oxide of Al and Ti 1.5 eV too high. So a change in the barrier for electrons between insulators was no better than predicting none.", "caveats": ["By our own rule, a cell is partly crystallised if its cations' strongest Bragg peak is over half a perfect crystal's. Glassy ones have 0.15 to 0.4 of it, and some lie between.", "The hybrid's gaps of these glasses can miss those of real films by about 2 eV either way. Silica's is 9.9 eV against a measured 8.9 (Afanas'ev and Stesmans, 2000), and MgO's barriers on GaN are 2.3 eV for holes and 0.1 for electrons, against a measured 1.2 and 2.8 (Supardan and colleagues, 2019)."], "quench_ps": 13.8, "partly_crystallised": false, "density_g_cm3": 2.736, "optical_permittivity_zz": 2.592, "gap_ev": {"r2scan": 4.089, "hse06": 5.153, "dielectric_dependent_pbe0": 7.223, "dielectric_dependent_pbe0_with_vibrations": 6.928}, "cations": {"Al": {"anions_around": 4.15, "median_bond_angstrom": 1.778}, "Ca": {"anions_around": 5.3, "median_bond_angstrom": 2.358}}, "largest_force_left_ev_angstrom": 0.043, "structure_from_learned_potential": {"lattice_angstrom": [[11.659, 0.0, 0.0], [0.0, 11.659, 0.0], [0.0, 0.0, 11.659]], "sites_fractional": [["O", 0.891, 0.4966, 0.4806], ["O", 0.3935, 0.0865, 0.413], ["O", 0.9207, 0.9016, 0.6893], ["O", 0.3907, 0.4961, 0.6275], ["O", 0.1419, 0.0465, 0.0789], ["O", 0.7646, 0.281, 0.0793], ["O", 0.5391, 0.6317, 0.5117], ["Al", 0.3379, 0.3773, 0.5356], ["Ca", 0.7064, 0.1089, 0.135], ["Ca", 0.6486, 0.3948, 0.9777], ["O", 0.7234, 0.6068, 0.6549], ["O", 0.5003, 0.7663, 0.9468], ["O", 0.4673, 0.2874, 0.5228], ["O", 0.5024, 0.1228, 0.6619], ["Al", 0.7684, 0.9035, 0.7043], ["O", 0.7974, 0.2687, 0.6334], ["Al", 0.4908, 0.1344, 0.5133], ["Al", 0.3798, 0.0029, 0.9133], ["Ca", 0.1979, 0.0811, 0.4259], ["Ca", 0.9896, 0.75, 0.8434], ["O", 0.1854, 0.2377, 0.9158], ["Al", 0.4294, 0.6674, 0.863], ["Al", 0.4345, 0.228, 0.1035], ["Al", 0.6171, 0.8647, 0.1962], ["Al", 0.8558, 0.5227, 0.8852], ["Ca", 0.5897, 0.3018, 0.3528], ["Al", 0.2477, 0.1962, 0.7783], ["O", 0.1286, 0.6518, 0.9512], ["O", 0.3157, 0.7314, 0.537], ["Al", 0.8716, 0.9436, 0.2965], ["Al", 0.4004, 0.5345, 0.3251], ["Al", 0.9627, 0.8645, 0.5432], ["O", 0.2825, 0.257, 0.1466], ["O", 0.7668, 0.3324, 0.419], ["Ca", 0.8288, 0.6894, 0.1438], ["Ca", 0.1126, 0.5397, 0.4235], ["Al", 0.8995, 0.3308, 0.1013], ["O", 0.0199, 0.241, 0.0697], ["O", 0.8913, 0.0533, 0.1914], ["O", 0.5443, 0.1981, 0.196], ["Al", 0.6446, 0.9367, 0.4449], ["O", 0.0195, 0.6131, 0.1865], ["Al", 0.0346, 0.2825, 0.3268], ["O", 0.9136, 0.6375, 0.977], ["O", 0.0046, 0.3769, 0.6376], ["Al", 0.4311, 0.4815, 0.067], ["O", 0.3765, 0.1163, 0.0152], ["O", 0.2906, 0.0541, 0.8042], ["O", 0.1526, 0.5639, 0.6181], ["Al", 0.0918, 0.2674, 0.586], ["Al", 0.4926, 0.2833, 0.6919], ["O", 0.1632, 0.8114, 0.1418], ["Al", 0.2056, 0.8105, 0.4594], ["Al", 0.2934, 0.6132, 0.6345], ["O", 0.1163, 0.8952, 0.5501], ["O", 0.7215, 0.8961, 0.563], ["O", 0.9129, 0.9674, 0.44], ["O", 0.6678, 0.9125, 0.0605], ["Al", 0.8763, 0.3473, 0.5345], ["O", 0.5295, 0.6315, 0.7586], ["O", 0.1365, 0.4482, 0.8352], ["Al", 0.0607, 0.4924, 0.7111], ["Al", 0.2324, 0.1602, 0.0387], ["O", 0.717, 0.5821, 0.9029], ["O", 0.7981, 0.3895, 0.8414], ["O", 0.7027, 0.8136, 0.8132], ["O", 0.0732, 0.901, 0.9042], ["Al", 0.6194, 0.5733, 0.2263], ["Al", 0.0251, 0.1093, 0.1533], ["O", 0.6053, 0.2408, 0.8077], ["O", 0.7637, 0.5312, 0.243], ["O", 0.1246, 0.1658, 0.6889], ["O", 0.5071, 0.872, 0.4389], ["O", 0.2727, 0.9079, 0.368], ["Al", 0.5966, 0.0913, 0.7757], ["O", 0.9344, 0.5724, 0.7435], ["O", 0.9335, 0.8213, 0.241], ["Al", 0.0906, 0.3509, 0.9596], ["O", 0.3418, 0.4868, 0.1904], ["Al", 0.6749, 0.6617, 0.7877], ["O", 0.5407, 0.4827, 0.3179], ["O", 0.297, 0.6544, 0.782], ["Al", 0.6068, 0.8688, 0.9297], ["O", 0.1349, 0.3884, 0.3013], ["O", 0.4762, 0.9167, 0.2149], ["O", 0.5302, 0.9925, 0.8726], ["Ca", 0.8022, 0.0984, 0.5514], ["O", 0.625, 0.0896, 0.4589], ["Al", 0.04, 0.5712, 0.0449], ["O", 0.4601, 0.3457, 0.0159], ["O", 0.6416, 0.7213, 0.2147], ["Al", 0.5446, 0.5444, 0.6302], ["O", 0.9859, 0.2502, 0.4709], ["Al", 0.861, 0.6061, 0.5958], ["O", 0.0851, 0.1496, 0.2848], ["O", 0.2191, 0.2845, 0.5145], ["O", 0.1585, 0.4483, 0.0569], ["O", 0.1268, 0.7207, 0.3715], ["O", 0.3093, 0.4787, 0.4258], ["O", 0.5647, 0.5361, 0.0923], ["O", 0.3644, 0.5667, 0.9613], ["Al", 0.1629, 0.901, 0.0214], ["Al", 0.4124, 0.9528, 0.3458], ["Al", 0.8283, 0.443, 0.3395], ["Al", 0.45, 0.7294, 0.453], ["O", 0.5933, 0.4047, 0.6766], ["Al", 0.2277, 0.5632, 0.8913], ["O", 0.9551, 0.4334, 0.9935], ["O", 0.7121, 0.9327, 0.3027], ["Ca", 0.1129, 0.9783, 0.7384], ["O", 0.3476, 0.2927, 0.725], ["O", 0.3088, 0.8927, 0.9828], ["Ca", 0.3601, 0.7741, 0.1346], ["Al", 0.7147, 0.3298, 0.7385], ["Al", 0.223, 0.3932, 0.1837], ["O", 0.4034, 0.6845, 0.3155], ["O", 0.9311, 0.7205, 0.54], ["Al", 0.0664, 0.7485, 0.2367], ["O", 0.7307, 0.0429, 0.7409], ["O", 0.9214, 0.356, 0.2521]]}, "structure_after_r2scan": {"lattice_angstrom": [[11.816, -0.014, 0.093], [-0.014, 11.795, 0.198], [0.093, 0.198, 11.328]], "sites_fractional": [["O", 0.8911, 0.4991, 0.4785], ["O", 0.3941, 0.0843, 0.4122], ["O", 0.9195, 0.9004, 0.6893], ["O", 0.3908, 0.494, 0.6329], ["O", 0.1413, 0.0489, 0.0775], ["O", 0.7625, 0.2828, 0.0875], ["O", 0.5385, 0.6367, 0.5185], ["Al", 0.3357, 0.3693, 0.5468], ["Ca", 0.7053, 0.1061, 0.1276], ["Ca", 0.6502, 0.405, 0.9896], ["O", 0.7302, 0.609, 0.6587], ["O", 0.4916, 0.7668, 0.9464], ["O", 0.4683, 0.2876, 0.5162], ["O", 0.507, 0.1241, 0.6607], ["Al", 0.7688, 0.904, 0.7056], ["O", 0.8005, 0.2684, 0.6415], ["Al", 0.4911, 0.1366, 0.5079], ["Al", 0.3802, 0.0069, 0.9122], ["Ca", 0.2025, 0.0836, 0.4162], ["Ca", 0.0001, 0.7477, 0.8385], ["O", 0.1936, 0.2435, 0.9197], ["Al", 0.4284, 0.6652, 0.8634], ["Al", 0.4366, 0.2271, 0.1043], ["Al", 0.6166, 0.8626, 0.1958], ["Al", 0.8582, 0.5251, 0.886], ["Ca", 0.6004, 0.3036, 0.3462], ["Al", 0.2466, 0.1994, 0.7776], ["O", 0.1314, 0.6469, 0.951], ["O", 0.3166, 0.7332, 0.5326], ["Al", 0.868, 0.9393, 0.2916], ["Al", 0.3985, 0.5306, 0.3323], ["Al", 0.9646, 0.8658, 0.5409], ["O", 0.2855, 0.252, 0.1537], ["O", 0.7722, 0.3339, 0.4205], ["Ca", 0.8218, 0.6909, 0.1344], ["Ca", 0.1115, 0.5402, 0.4173], ["Al", 0.8974, 0.33, 0.0976], ["O", 0.0133, 0.2401, 0.0609], ["O", 0.8895, 0.0495, 0.1821], ["O", 0.5466, 0.1942, 0.195], ["Al", 0.6426, 0.9411, 0.4438], ["O", 0.0188, 0.6088, 0.1945], ["Al", 0.0299, 0.2812, 0.326], ["O", 0.9198, 0.6371, 0.9764], ["O", 0.0091, 0.3801, 0.6337], ["Al", 0.4298, 0.4819, 0.0713], ["O", 0.3795, 0.1191, 0.0144], ["O", 0.2911, 0.0596, 0.8019], ["O", 0.1536, 0.5682, 0.6151], ["Al", 0.0905, 0.2662, 0.5864], ["Al", 0.4967, 0.28, 0.6883], ["O", 0.1562, 0.8113, 0.142], ["Al", 0.2064, 0.812, 0.4559], ["Al", 0.2948, 0.6099, 0.6281], ["O", 0.1169, 0.897, 0.5465], ["O", 0.7205, 0.9018, 0.5626], ["O", 0.9132, 0.9678, 0.4346], ["O", 0.6693, 0.9063, 0.0549], ["Al", 0.8783, 0.3493, 0.5383], ["O", 0.5346, 0.6186, 0.7693], ["O", 0.1412, 0.4479, 0.8332], ["Al", 0.0627, 0.4927, 0.709], ["Al", 0.2373, 0.1597, 0.0426], ["O", 0.7242, 0.5886, 0.9153], ["O", 0.7897, 0.3972, 0.8449], ["O", 0.6953, 0.8111, 0.8115], ["O", 0.0738, 0.8992, 0.9026], ["Al", 0.615, 0.576, 0.2316], ["Al", 0.0212, 0.1093, 0.1478], ["O", 0.605, 0.2365, 0.81], ["O", 0.7575, 0.5282, 0.2371], ["O", 0.118, 0.1717, 0.7015], ["O", 0.5077, 0.8734, 0.438], ["O", 0.2762, 0.9088, 0.3592], ["Al", 0.6001, 0.0903, 0.7758], ["O", 0.9382, 0.5698, 0.7426], ["O", 0.9258, 0.816, 0.2384], ["Al", 0.0931, 0.3505, 0.9604], ["O", 0.3406, 0.4794, 0.1978], ["Al", 0.6763, 0.6595, 0.7914], ["O", 0.538, 0.4816, 0.3269], ["O", 0.301, 0.6544, 0.7775], ["Al", 0.6006, 0.8651, 0.9272], ["O", 0.1343, 0.3821, 0.3084], ["O", 0.4784, 0.9169, 0.2094], ["O", 0.5278, 0.9912, 0.8724], ["Ca", 0.803, 0.1035, 0.5463], ["O", 0.6246, 0.0927, 0.4525], ["Al", 0.0406, 0.5679, 0.0487], ["O", 0.4627, 0.3499, 0.0198], ["O", 0.6421, 0.7214, 0.2222], ["Al", 0.5392, 0.5403, 0.6349], ["O", 0.9828, 0.2479, 0.475], ["Al", 0.8638, 0.6079, 0.5947], ["O", 0.0772, 0.1509, 0.2815], ["O", 0.2203, 0.2748, 0.5158], ["O", 0.1559, 0.4429, 0.0626], ["O", 0.1259, 0.7234, 0.3725], ["O", 0.3034, 0.4784, 0.4367], ["O", 0.5581, 0.5422, 0.0963], ["O", 0.361, 0.564, 0.9636], ["Al", 0.1609, 0.9054, 0.0214], ["Al", 0.415, 0.9553, 0.3426], ["Al", 0.8311, 0.4465, 0.3361], ["Al", 0.4521, 0.7308, 0.4507], ["O", 0.5942, 0.4018, 0.6725], ["Al", 0.2295, 0.5616, 0.8896], ["O", 0.9566, 0.4345, 0.99], ["O", 0.7106, 0.9335, 0.2987], ["Ca", 0.1138, 0.9833, 0.7358], ["O", 0.3485, 0.2914, 0.7126], ["O", 0.3058, 0.9002, 0.9861], ["Ca", 0.353, 0.7798, 0.1391], ["Al", 0.7129, 0.3304, 0.7428], ["Al", 0.2247, 0.3865, 0.1893], ["O", 0.4066, 0.6794, 0.3138], ["O", 0.9335, 0.7235, 0.5387], ["Al", 0.0581, 0.7464, 0.2376], ["O", 0.7325, 0.0412, 0.7436], ["O", 0.9239, 0.3605, 0.2484]]}, "run_times": ["r²SCAN and HSE06 on the channel's crystal in our DFT code (4 atoms): 11 s on 16 vCPUs (Intel Xeon).", "melt and quench of the insulator on the channel with PET-MAD, 10 runs (309 atoms): 784 to 3,010 s each on 16 vCPUs (AMD EPYC, Intel Xeon).", "r²SCAN relaxation of the stack in our DFT code, 10 runs (399 atoms): 341 to 1,289 s each on 16 vCPUs (AMD EPYC, Intel Xeon).", "melt, quench and vibrations of the glass with PET-MAD, on its energy's gradient, 6 runs (120 atoms): 3,834 to 4,713 s each on 4 vCPUs (AMD EPYC, Intel Xeon).", "r²SCAN relaxation of the glass in our DFT code, 6 runs (120 atoms): 92 to 249 s each on 16 vCPUs (AMD EPYC, Intel Xeon).", "levels of the glass in our DFT code, once with HSE06 and twice with dielectric-dependent PBE0, 6 runs (120 atoms): 157 to 395 s each on 16 vCPUs (AMD EPYC, Intel Xeon)."]}